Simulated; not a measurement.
{"formula": "MoSe2", "space_group": "P6_3/mmc", "property": "a dopant's or impurity's charge states, levels and formation energy", "of": {"defect": "Mn on Mo's site"}, "series": ["Guests on Mo's site in MoSe2 (P6_3/mmc)", "Mn on Mo's site in different crystals"], "results": {"r²SCAN+rVV10": {"method": {"name": "r²SCAN+rVV10 supercell at one k-point, searched from several starting structures in PBEsol, corrected for its size, and set against HSE06's band edges, with the energies of the states that are stable or nearly so from a larger supercell of 114 atoms at four k-points", "program": "VASP 6.6.1 for the supercells and the alignment of the band edges, and our DFT code for the host's permittivities, gap in HSE06 and competing phases, with our own scripts for the search, the relaxations and the size correction", "known_error": "As it's run here, against 45 measured levels of 3d metals on a site (19 in Si or Ge), this method was 0.21 eV off on average, or 17% of the gap (101% at worst), and mostly too high, where guessing mid-gap is 24% off. Any that it didn't find in the gap (8) count as at its edge. That missed our pass mark, since it often mistook the change from one guest to another. As it's run here, 30 levels of 3d metals were 0.19 eV from measured ones on average, or 22% of their mean depth, and mostly too high. Any that it didn't find in the gap (1) count as at its edge. The tests of the method as it's run here weren't blind: the calculation, and our rules for which values count, were refined after results on those cases had been seen, though nothing was fitted to them. With earlier builds and no larger supercell, a blind test passed our mark on 28 levels of Ti to Cu, nearly all in tetrahedral semiconductors, whose depths were 0.18 eV from measured ones on average (21% of the mean depth), though both in gaps of over 3.5 eV were 0.8 eV too high. Formation energies were checked only for 8 interstitial 3d metals in Si, and were 0.43 eV (16%) from measured ones on average, and mostly too low.", "formation_energies": "They are VASP's, all lowered by 0.01 eV, which is our DFT code's difference from it on single points at a charge of 0, each with its own elements. That is because VASP's PAW files here are lighter."}, "values": {"host_band_gap_in_HSE06_eV": 1.39, "stable_charges": null, "transition_levels": [{"charges": "+1/0", "above_valence_band_eV": null, "below_conduction_band_eV": null}, {"charges": "0/-1", "above_valence_band_eV": 0.81, "below_conduction_band_eV": 0.59}, {"charges": "-1/-2", "above_valence_band_eV": 1.2, "below_conduction_band_eV": 0.2}], "formation_energy_with_fermi_level_at_valence_band_top_eV": {"+1": null, "0": 1.59, "-1": 2.4, "-2": 3.59}, "formation_energy_with_fermi_level_in_mid_gap_eV": null, "growth_for_these_energies": {"favours_the_defect": "most", "chemical_potentials_from_elements_at_0_K_eV": {"Mn": -1.79, "Mo": -1.88}, "in_equilibrium_with": ["solid MnSe₂ (structure by analogy)"]}, "unpaired_electrons": {"+1": null, "0": 1, "-1": 2, "-2": 3}, "capture_of_a_carrier": {"check_of_the_relaxation_energy": {"method": "r²SCAN+rVV10 in VASP, on its own structures, corrected for each cell's size", "in_the_first_supercell_at_one_k_point_eV": 0.04, "in_114_atoms_with_four_k_points_eV": 0.09}, "charge_before": -1, "captures": "hole", "zero_phonon_line_eV": 0.81, "relaxation_energy_eV": 0.04, "mean_phonon_energy_meV": null, "huang_rhys_factor": null, "classical_barrier_to_nonradiative_capture_eV": null, "emission_peak_if_radiative_eV": 0.77, "emission_width_at_300_K_eV": 0.11}}, "bader_charges": {"method": "Bader's partition of r²SCAN+rVV10's density in our DFT code, on VASP's structures and spins, in units of e. They are usually much smaller than formal charges.", "by_the_cell's_charge": {"+1": {"guest": 0.78, "atom_that_it_replaces": 1.07, "nearest_neighbours": [{"element": "Se", "count": 6, "mean_charge": -0.46, "in_the_perfect_crystal": -0.53}]}, "0": {"guest": 0.94, "atom_that_it_replaces": 1.07, "nearest_neighbours": [{"element": "Se", "count": 6, "mean_charge": -0.51, "in_the_perfect_crystal": -0.53}]}, "−1": {"guest": 0.96, "atom_that_it_replaces": 1.07, "nearest_neighbours": [{"element": "Se", "count": 6, "mean_charge": -0.55, "in_the_perfect_crystal": -0.53}]}, "−2": {"guest": 0.99, "atom_that_it_replaces": 1.07, "nearest_neighbours": [{"element": "Se", "count": 6, "mean_charge": -0.59, "in_the_perfect_crystal": -0.53}]}}}, "second_code": {"method": "Our DFT code repeated the stable states in r²SCAN+rVV10 as single points on VASP's structures and spins, with its own PAW files and its own energies of the elements. It then searched each for a lower electronic state, with the spin free and the atoms held. The structures, the band edges, any change in a larger supercell and any hydrogen-like estimate are taken from the first calculation, so those aren't checked.", "levels_above_valence_band": {"(0/−1)": {"VASP_eV": 0.81, "dft_eV": 0.81, "difference_as_percent_of_the_gap": 0.0}, "(−1/−2)": {"VASP_eV": 1.2, "dft_eV": 1.2, "difference_as_percent_of_the_gap": 0.6}}, "search_by_charge": {"+1": "It found a state 0.27 eV below its first run, with opposed moments and no net spin.", "0": "It found no state more than 0.05 eV lower.", "−1": "It found no state more than 0.05 eV lower.", "−2": "It found no state more than 0.05 eV lower."}}}, "HSE06": {"method": {"name": "HSE06 supercell at one k-point, with the atoms relaxed from where r²SCAN+rVV10 left them after a search in PBEsol, and also from where the other hybrid did, and corrected for its size, with r²SCAN+rVV10's changes of energy in a larger supercell of 114 atoms at four k-points", "program": "Our DFT code, after the semilocal runs in VASP 6.6.1, with our own scripts for the search, the relaxations and the size correction", "known_error": "As it's run here, against 45 measured levels of 3d metals on a site (19 in Si or Ge), this method was 0.18 eV off on average, or 16% of the gap (101% at worst), where guessing mid-gap is 24% off. Any that it didn't find in the gap (7) count as at its edge. That missed our pass mark, since it often mistook the change from one guest to another. As it's run here, 30 levels of 3d metals were 0.18 eV from measured ones on average, or 21% of their mean depth. Any that it didn't find in the gap (5) count as at its edge. The tests of the method as it's run here weren't blind: the calculation, and our rules for which values count, were refined after results on those cases had been seen, though nothing was fitted to them."}, "values": {"host_band_gap_eV": 1.41, "stable_charges": [1, 0, -1, -2], "transition_levels": [{"charges": "+1/0", "above_valence_band_eV": 0.37, "below_conduction_band_eV": 1.05}, {"charges": "0/-1", "above_valence_band_eV": 0.71, "below_conduction_band_eV": 0.71}, {"charges": "-1/-2", "above_valence_band_eV": 1.05, "below_conduction_band_eV": 0.37}], "capture_of_a_carrier": {"check_of_the_relaxation_energy": {"method": "r²SCAN+rVV10 in VASP, on its own structures, corrected for each cell's size", "in_the_first_supercell_at_one_k_point_eV": 0.04, "in_114_atoms_with_four_k_points_eV": 0.09}, "charge_before": -1, "captures": "hole", "zero_phonon_line_eV": 0.71, "relaxation_energy_eV": 0.06, "mean_phonon_energy_meV": null, "huang_rhys_factor": null, "classical_barrier_to_nonradiative_capture_eV": null, "emission_peak_if_radiative_eV": 0.65, "emission_width_at_300_K_eV": 0.13}}}, "DD-RSH-CAM": {"method": {"name": "DD-RSH-CAM supercell at one k-point, with the atoms relaxed from where r²SCAN+rVV10 left them after a search in PBEsol, and also from where the other hybrid did, and corrected for its size, with r²SCAN+rVV10's changes of energy in a larger supercell of 114 atoms at four k-points", "program": "Our DFT code, after the semilocal runs in VASP 6.6.1, with our own scripts for the search, the relaxations and the size correction", "known_error": "As it's run here, against 42 measured levels of 3d metals on a site (19 in Si or Ge), this method was 0.23 eV off on average, or 19% of the gap (89% at worst), where guessing mid-gap is 24% off. Any that it didn't find in the gap (7) count as at its edge. That missed our pass mark, since it often mistook the change from one guest to another. It gave no value for 3 more. As it's run here, 27 levels of 3d metals were 0.44 eV from measured ones on average, or 51% of their mean depth. We count that as a miss. Any that it didn't find in the gap (7) count as at its edge. It gave no value for 3 more, which may be the harder ones. The tests of the method as it's run here weren't blind: the calculation, and our rules for which values count, were refined after results on those cases had been seen, though nothing was fitted to them."}, "values": {"host_band_gap_eV": 1.38, "stable_charges": [1, 0, -1, -2], "transition_levels": [{"charges": "+1/0", "above_valence_band_eV": 0.36, "below_conduction_band_eV": 1.02}, {"charges": "0/-1", "above_valence_band_eV": 0.41, "below_conduction_band_eV": 0.98}, {"charges": "-1/-2", "above_valence_band_eV": 1.01, "below_conduction_band_eV": 0.37}]}}}, "formation_energy_from_the_elements_in_mid_gap": {"about": "The guest comes from its element at 0 K, and any atom that it replaces returns to its own, so no compound limits their chemical potentials. The Fermi level is in the middle of HSE06's gap, and each method has its own lowest charge there. The elements have r²SCAN's structures and magnetic orders in each method, but for weak moments and moves worth under 0.05 eV, and any change that r²SCAN found in a larger supercell is added in each. Unless it's noted otherwise, the r²SCAN and rev-vdW-DF2 values are VASP's, shifted by our DFT code's difference from it on single points in r²SCAN. The HSE06 value comes from the same code and supercells as its levels, with no dispersion forces. The rev-vdW-DF2 value comes from single points in VASP on r²SCAN's structures and spins, at each charge within 0.5 eV of the lowest in r²SCAN. HSE06's and rev-vdW-DF2's formation energies haven't been checked against measurements. HSE06's value rests on elemental Mn and Mo, and a hybrid is poorly suited to a magnetic metal.", "r²SCAN+rVV10": {"no_value": "It isn't settled in this method."}, "HSE06": {"program": "our DFT code", "charge": 0, "energy_eV": 1.94, "by_charge_with_fermi_level_at_valence_band_top_eV": {"+1": 1.57, "0": 1.94, "−1": 2.65, "−2": 3.69}}, "rev-vdW-DF2": {"no_value": "It isn't settled in this method."}}, "explaining_quantities": {"about": "These are for the first supercell, and the charges that came out stable, except those whose energy is only an estimate. Each functional relaxes from the last one's structure, and stops once it's predicted to gain under 8 meV more (16 in r²SCAN, after its first step), so distances may be a few hundredths of an Å off its own minimum, or still the last one's. One k-point can split bonds that should be equal, by as much as 6% for a soft centre in a narrow gap, and so a splitting of that size doesn't show a real distortion. A guest's move off its site may be false too. Orbitals are Kohn–Sham ones at the supercell's one k-point, which misses the band edges, and count from that functional's own valence-band top with no correction for the cell's charge, so they aren't transition levels. The nearest atoms needn't all be bonded.", "host_band_edges_on_r²SCAN+rVV10's_structure_with_the_mean_potentials_aligned": {"r²SCAN+rVV10": {"valence_band_top_eV": 0.0, "conduction_band_bottom_eV": 0.98}, "HSE06": {"valence_band_top_eV": -0.24, "conduction_band_bottom_eV": 1.15}}, "host_static_permittivity_in_r²SCAN_principal_values": [6.8, 16.4, 16.4], "r²SCAN+rVV10": {"moments_and_shares": "within VASP's atomic spheres", "nearest_atoms_of_the_replaced_atom_Å": {"Se": [2.52, 2.52, 2.53, 2.53, 2.53, 2.53]}, "by_charge": {"+1": {"is_settled": false, "no_atom_moved_in_this_functional": true, "nearest_atoms_Å": {"Se": [2.41, 2.43, 2.43, 2.43, 2.43, 2.44]}, "guest_off_its_site_Å": 0.0, "largest_move_of_a_host_atom_Å": 0.11, "the_cell's_moment_μB": 0, "highest_filled_orbital": {"eV": -0.29, "percent_on_the_guest": 2}, "lowest_empty_orbital": {"eV": 0.29, "percent_on_the_guest": 35}}, "0": {"is_settled": false, "nearest_atoms_Å": {"Se": [2.44, 2.44, 2.44, 2.44, 2.44, 2.44]}, "guest_off_its_site_Å": 0.06, "largest_move_of_a_host_atom_Å": 0.12, "the_cell's_moment_μB": 1, "moment_on_the_guest_μB": 2.51, "highest_filled_orbital": {"eV": 0.22, "percent_on_the_guest": 11}, "lowest_empty_orbital": {"eV": 0.54, "percent_on_the_guest": 10}}, "-1": {"is_settled": false, "nearest_atoms_Å": {"Se": [2.43, 2.43, 2.43, 2.43, 2.46, 2.46]}, "guest_off_its_site_Å": 0.12, "largest_move_of_a_host_atom_Å": 0.16, "the_cell's_moment_μB": 2, "moment_on_the_guest_μB": 2.55, "highest_filled_orbital": {"eV": 0.68, "percent_on_the_guest": 11}, "lowest_empty_orbital": {"eV": 0.97, "percent_on_the_guest": 15}}, "-2": {"is_settled": false, "no_atom_moved_in_this_functional": true, "nearest_atoms_Å": {"Se": [2.44, 2.44, 2.44, 2.44, 2.44, 2.44]}, "guest_off_its_site_Å": 0.03, "largest_move_of_a_host_atom_Å": 0.11, "the_cell's_moment_μB": 3, "moment_on_the_guest_μB": 2.79, "highest_filled_orbital": {"eV": 0.96, "percent_on_the_guest": 13}, "lowest_empty_orbital": {"eV": 1.23, "percent_on_the_guest": 5}}}}, "HSE06": {"moments_and_shares": "Hirshfeld's and Voronoi's, in our DFT code", "nearest_atoms_of_the_replaced_atom_Å": {"Se": [2.51, 2.51, 2.51, 2.51, 2.52, 2.52]}, "by_charge": {"+1": {"nearest_atoms_Å": {"Se": [2.47, 2.47, 2.47, 2.48, 2.48, 2.48]}, "guest_off_its_site_Å": 0.01, "largest_move_of_a_host_atom_Å": 0.05, "the_cell's_moment_μB": 0, "moment_on_the_guest_μB": 3.17, "highest_filled_orbital": {"eV": -0.32, "percent_on_the_guest": 0}, "lowest_empty_orbital": {"eV": 0.48, "percent_on_the_guest": 5}}, "0": {"nearest_atoms_Å": {"Se": [2.46, 2.46, 2.47, 2.47, 2.48, 2.48]}, "guest_off_its_site_Å": 0.1, "largest_move_of_a_host_atom_Å": 0.1, "the_cell's_moment_μB": 1, "moment_on_the_guest_μB": 3.19, "highest_filled_orbital": {"eV": 0.05, "percent_on_the_guest": 5}, "lowest_empty_orbital": {"eV": 0.98, "percent_on_the_guest": 5}}, "-1": {"nearest_atoms_Å": {"Se": [2.46, 2.46, 2.46, 2.46, 2.47, 2.47]}, "guest_off_its_site_Å": 0.1, "largest_move_of_a_host_atom_Å": 0.11, "the_cell's_moment_μB": 2, "moment_on_the_guest_μB": 3.19, "highest_filled_orbital": {"eV": 0.55, "percent_on_the_guest": 6}, "lowest_empty_orbital": {"eV": 1.35, "percent_on_the_guest": 6}}, "-2": {"nearest_atoms_Å": {"Se": [2.45, 2.45, 2.45, 2.45, 2.45, 2.45]}, "guest_off_its_site_Å": 0.02, "largest_move_of_a_host_atom_Å": 0.08, "the_cell's_moment_μB": 3, "moment_on_the_guest_μB": 3.19, "highest_filled_orbital": {"eV": 1.01, "percent_on_the_guest": 6}, "lowest_empty_orbital": {"eV": 1.58, "percent_on_the_guest": 1}}}}, "DD-RSH-CAM": {"moments_and_shares": "Hirshfeld's and Voronoi's, in our DFT code", "nearest_atoms_of_the_replaced_atom_Å": {"Se": [2.51, 2.51, 2.52, 2.52, 2.52, 2.52]}, "by_charge": {"+1": {"nearest_atoms_Å": {"Se": [2.52, 2.52, 2.53, 2.53, 2.53, 2.54]}, "guest_off_its_site_Å": 0.01, "largest_move_of_a_host_atom_Å": 0.07, "the_cell's_moment_μB": 0, "moment_on_the_guest_μB": 3.88, "highest_filled_orbital": {"eV": -0.31, "percent_on_the_guest": 0}, "lowest_empty_orbital": {"eV": 0.33, "percent_on_the_guest": 12}}, "0": {"nearest_atoms_Å": {"Se": [2.52, 2.52, 2.52, 2.52, 2.53, 2.53]}, "guest_off_its_site_Å": 0.09, "largest_move_of_a_host_atom_Å": 0.1, "the_cell's_moment_μB": 1, "moment_on_the_guest_μB": 3.9, "highest_filled_orbital": {"eV": 0.06, "percent_on_the_guest": 4}, "lowest_empty_orbital": {"eV": 0.64, "percent_on_the_guest": 14}}, "-1": {"nearest_atoms_Å": {"Se": [2.51, 2.52, 2.58, 2.59, 2.61, 2.61]}, "guest_off_its_site_Å": 0.04, "largest_move_of_a_host_atom_Å": 0.13, "the_cell's_moment_μB": 2, "moment_on_the_guest_μB": 4.11, "highest_filled_orbital": {"eV": 0.37, "percent_on_the_guest": 4}, "lowest_empty_orbital": {"eV": 1.13, "percent_on_the_guest": 13}}, "-2": {"nearest_atoms_Å": {"Se": [2.6, 2.6, 2.61, 2.62, 2.63, 2.64]}, "guest_off_its_site_Å": 0.03, "largest_move_of_a_host_atom_Å": 0.14, "the_cell's_moment_μB": 3, "moment_on_the_guest_μB": 4.34, "highest_filled_orbital": {"eV": 0.75, "percent_on_the_guest": 10}, "lowest_empty_orbital": {"eV": 1.45, "percent_on_the_guest": 3}}}}}, "structure": {"host": {"relaxed_in": "r²SCAN+rVV10", "relaxed_by": "our DFT code", "cell": {"a": 3.305, "c": 13.093}, "sites": [["Mo", "2c", "1/3", "2/3", 0.25], ["Se", "4f", "1/3", "2/3", 0.6234]], "starting_structure": "a calculated one from the Materials Project"}, "defect_in_r²SCAN+rVV10": {"supercell_vectors_Å": [[9.916, 0.0, 0.0], [4.958, 8.588, 0.0], [0.0, 0.0, 13.093]], "the_16_nearest_atoms_from_the_guest_by_charge_Å": {"+1, not settled": [["Se", -1.57, -0.91, -1.59], ["Se", -1.57, -0.91, 1.61], ["Se", 1.59, -0.92, 1.6], ["Se", 0.0, 1.84, 1.6], ["Se", 1.59, -0.92, -1.59], ["Se", 0.0, 1.84, -1.6], ["Mo", -3.3, 0.01, 0.01], ["Mo", -1.64, -2.87, 0.0], ["Mo", 1.66, 2.86, 0.0], ["Mo", 3.31, 0.01, 0.0], ["Mo", -1.66, 2.87, 0.0], ["Mo", 1.65, -2.88, 0.0], ["Se", -3.3, 1.92, -1.66], ["Se", 0.01, -3.82, -1.67], ["Se", -3.3, 1.92, 1.67], ["Se", 0.01, -3.82, 1.67]], "0, not settled": [["Se", -0.03, 1.84, 1.6], ["Se", -0.03, 1.84, -1.6], ["Se", -1.6, -0.96, 1.57], ["Se", -1.6, -0.96, -1.57], ["Se", 1.57, -0.98, -1.59], ["Se", 1.57, -0.98, 1.59], ["Mo", 1.63, 2.86, 0.0], ["Mo", 3.3, -0.05, 0.0], ["Mo", -1.72, 2.86, 0.0], ["Mo", -3.37, -0.03, 0.0], ["Mo", 1.63, -2.98, 0.0], ["Mo", -1.68, -2.97, 0.0], ["Se", 3.27, 1.86, 1.65], ["Se", 3.27, 1.86, -1.65], ["Se", -3.33, 1.87, 1.66], ["Se", -3.33, 1.87, -1.66]], "-1, not settled": [["Se", -0.11, 1.82, -1.61], ["Se", 1.52, -1.02, 1.6], ["Se", -0.11, 1.82, 1.61], ["Se", 1.52, -1.02, -1.6], ["Se", -1.64, -0.96, -1.56], ["Se", -1.64, -0.96, 1.56], ["Mo", 1.54, 2.85, 0.0], ["Mo", 3.25, -0.11, 0.0], ["Mo", -1.8, 2.83, 0.0], ["Mo", 1.56, -3.0, 0.0], ["Mo", -3.45, -0.04, 0.0], ["Mo", -1.74, -2.99, 0.0], ["Se", 3.18, 1.83, -1.64], ["Se", 3.18, 1.83, 1.65], ["Se", -3.42, 1.85, -1.66], ["Se", -3.42, 1.85, 1.66]], "-2, not settled": [["Se", -1.61, -0.94, 1.57], ["Se", 1.6, -0.95, 1.59], ["Se", -0.02, 1.85, 1.59], ["Se", -1.61, -0.94, -1.58], ["Se", -0.01, 1.85, -1.59], ["Se", 1.59, -0.95, -1.59], ["Mo", 1.65, 2.89, 0.0], ["Mo", 3.35, -0.03, 0.0], ["Mo", -1.69, 2.89, 0.0], ["Mo", 1.66, -2.93, 0.0], ["Mo", -3.39, -0.01, 0.0], ["Mo", -1.69, -2.95, 0.0], ["Se", 3.29, 1.89, 1.65], ["Se", 3.29, 1.89, -1.65], ["Se", -3.31, 1.9, 1.65], ["Se", -3.32, 1.9, -1.66]]}}}, "notes": {"on all the methods": ["Charges from +3 to −3 were calculated, in a supercell of 54 atoms whose images lie 9.9 Å apart. There, at one mean-value k-point, away from Γ, VASP relaxed 57 defect structures with PBEsol, and then, with r²SCAN+rVV10, the best at each charge that the defect held. A relaxation stops, often at its first step in the second functional, once it is predicted to gain under 4 meV more in the first or 8 meV in the second (16 after its first step), and that gain is counted. One that runs out of steps may have up to 50 meV left. The size correction (after Kumagai and Oba) uses a static permittivity of 6.8 to 16.4 by axis. That correction takes the crystal as uniform, and served for the search's comparisons of sites, structures and spins in PBEsol and r²SCAN+rVV10, and for relaxation energies. For the formation energies and levels it was then replaced, in each functional and supercell, by a like correction for a Gaussian charge in a stack of dielectric slabs, one for each layer, with 0.6 Å of vacuum between them and the same overall permittivities. That includes a dipole across the nearest gap between layers, whose size was matched to the far atoms' potentials. None of the tests against measurements used the slabs. Of the structures in PBEsol, 16 began from random distortions, at charges of +1, 0, −1 and −2. Where PBEsol left other forms near the best there, the lowest few were relaxed in r²SCAN+rVV10 too. That stage found no clearly lower state that is counted.", "Only the nearest neighbours are listed, so longer bonds may be left out.", "Every value leaves out spin–orbit coupling, which in r²SCAN+rVV10 hardly changes the host's gap.", "The host was relaxed with its symmetry kept. On a coarser k-mesh that both codes took, VASP's gap with the supercell's PAW files differs from our DFT code's in HSE06 by −0.001 eV (−0.1%), and in DD-RSH-CAM by +0.014 eV (+1.0%).", "DD-RSH-CAM's share of exact exchange comes from the electronic permittivity in r²SCAN, and wasn't made self-consistent. Fitted to the screening in the random-phase approximation on r²SCAN's bands, its inverse range is 1.35 Å⁻¹.", "The search can still miss a lower structure. In 91 settled defects of a random sample, twelve further random starting structures at each charge that they held lowered the least energy at some Fermi level by over 0.1 eV in 11, in r²SCAN's first supercell. The median of those falls was 0.4 eV (17% of the gap), and the largest 1.9 eV. Counting unstable charges too, 27 of 424 states fell by over 0.1 eV. This record's values include no such further random structures.", "To scale any error here, 0.1 eV is 7.2% of this crystal's gap in HSE06. The tests and other runs of ours that the methods' notes cite mostly used earlier builds of the programs."], "on r²SCAN+rVV10": ["Aligned by the mean electrostatic potential, HSE06's valence-band top lies 0.24 eV below r²SCAN+rVV10's, and its conduction-band bottom 0.18 eV above r²SCAN+rVV10's, whose gap is 0.98 eV with the supercell's settings. Unless it is said below, a deep level stays put while those edges move, so its depth changes by that edge's shift.", "With r²SCAN+rVV10, VASP also relaxed the states that are stable or nearly so in a larger supercell, of 114 atoms whose images lie 14.4 Å apart, and corrected them likewise. That changed their energies by +0.04 eV at +1, +0.09 eV at 0, +0.04 eV at −1 and −0.02 eV at −2. In that cell they and the perfect crystal were last relaxed with four k-points in place of one, which by itself changed their energies by up to 0.02 eV. The results include those changes, while the structures and the relaxation that follows a capture are the first cell's. Any other charge takes the change of the nearest one that was repeated. Counting from the valence-band top, the first cell alone gave (+1/0) at 0.14 eV; (0/−1) at 0.86 eV; (−1/−2) at 1.26 eV. Not all of that is settled.", "At a charge of +1, it has 6 Se at 2.41 to 2.44 Å, where Mo had 6 Se at 2.53 Å. At a charge of 0, with one unpaired electron and 63% of the atoms' spin on one Mn, it has 6 Se at 2.44 Å, where Mo had 6 Se at 2.53 Å. At a charge of −1, with two unpaired electrons and 67% of the atoms' spin on one Mn, it has 6 Se at 2.44 Å, where Mo had 6 Se at 2.53 Å. At a charge of −2, with three unpaired electrons and 76% of the atoms' spin on one Mn, it has 6 Se at 2.44 Å, where Mo had 6 Se at 2.53 Å.", "At a charge of −1 the defect can capture a hole from the valence-band top, which frees 0.81 eV. The atoms then move, by 1.2 amu^½ Å in mass-weighted distance, and give 0.04 eV to phonons, so the emission peaks at 0.77 eV. They relax too little within the cell for the phonons' energy to be told from noise, but by a classical estimate the band is 0.11 eV wide at half its height at 300 K. As it came, that energy is 20 meV, for a Huang–Rhys factor of 2.0, which is only for information. The two states' parabolas cross 3.7 eV up, which is the classical barrier to capture without light. Any error in HSE06's gap passes into these energies. This isn't the light of a transition within Mn's own d or f shells, which wasn't calculated. With so little relaxation the barrier can't be told from noise either. In our tests of an earlier version of this method in GaN, emission peaks were 0.15 to 0.9 eV too low, or 4 to 26% of its gap.", "Each layer's mean position in its plane was held, since in a supercell one defect can make whole layers slide, as it couldn't in a large crystal. Where Mn has a partly filled d or f shell, its levels are less sure, since r²SCAN misplaces such a shell. That near the conduction-band bottom, and at so high a charge, (−1/−2) may not lie in the gap at all, given the error of the correction for the cell's size.", "At a charge of +1 a second code found a lower spin state, so that charge's energy and levels aren't settled. That charge may be the lowest in mid-gap, so the energy there isn't settled.", "These numbers aren't settled, and are only for information. The charges that came out stable are +1, 0, −1 and −2. With the Fermi level at the valence-band top, the formation energy came out at 1.40 eV at a charge of +1. Counted from the valence-band top, the runs put the level (+1/0) at 0.19 eV. In mid-gap the formation energy came out at 1.59 eV.", "No formation energy is given at a charge of −3, where the spin that lay lowest in PBEsol had some of its charge in a band, so that the one that was kept may be an excited state.", "The chemical potentials rest on energies at 0 K in r²SCAN+rVV10, by our DFT code, of the elements, the host and any competing phases, each relaxed within its symmetry and searched for lower magnetic states in small cells. Those phases were picked from lists of known and predicted crystals by earlier calculations and learned potentials' estimates, so one may have been missed. Unmeasured cells that seem to be only the host with a little of the guest weren't counted.", "The formation energy depends only on the difference between the two chemical potentials, and other pairs may give the same."], "on HSE06": ["Our DFT code then relaxed the perfect cell and nine of the defect's structures in HSE06, on the same lattice but without dispersion forces. The perfect cell's atoms moved by up to 0.02 Å, which gained 0.16 eV, and the defect's structures were given the same moves beforehand. The valence-band top and the gap of 1.41 eV are HSE06's by our DFT code for the crystal's own cell, whose atoms were relaxed likewise, but on a k-mesh and with its symmetry kept. That widened the gap by 0.02 eV.", "At each structure's end our DFT code searched for a lower electronic state, with the net spin free. The atoms were held in that search, so it can miss a state that is lower only once they have moved. At a charge of +1 the state that counts is that search's, with opposed moments and no net spin, and lies 1.18 eV below the state with no net spin from which the search began, which is part of its gain on relaxing.", "At a charge of −2 the defect was also relaxed from the structure and spin that it has in DD-RSH-CAM, which gave no clearly lower state that it holds tightly. At a charge of −3 the defect was also relaxed from the structure and spin that it has in DD-RSH-CAM, which gave no clearly lower state that it holds tightly.", "With r²SCAN+rVV10, VASP also relaxed the states that are stable or nearly so in a larger supercell, of 114 atoms whose images lie 14.4 Å apart, and corrected them likewise. That changed their energies by +0.04 eV at +1, +0.09 eV at 0, +0.04 eV at −1 and −0.02 eV at −2. In that cell they and the perfect crystal were last relaxed with four k-points in place of one, which by itself changed their energies by up to 0.02 eV. HSE06 wasn't run in that cell, and its energies at those charges are given the same changes. Any other charge takes the change of the nearest one that was repeated.", "As the Fermi level rises through the gap, the defect's charge goes from +1 to 0, then −1, then −2. (+1/0) lies 0.37 eV above the valence-band top and 1.05 eV below the conduction-band bottom. (0/−1) lies 0.71 eV above the valence-band top and 0.71 eV below the conduction-band bottom. (−1/−2) lies 1.05 eV above the valence-band top and 0.37 eV below the conduction-band bottom.", "Counting from the valence-band top, the study from r²SCAN+rVV10's energies, in HSE06's gap of 1.39 eV on r²SCAN's structure, has (+1/0) at 0.19 eV; (0/−1) at 0.81 eV; (−1/−2) at 1.19 eV. Not all of that study's levels are settled.", "At a charge of +1, it has 6 Se at 2.47 Å, where Mo had 6 Se at 2.51 Å. At a charge of 0, with one unpaired electron and 54% of the atoms' spin on one Mn, it has 6 Se at 2.47 Å, where Mo had 6 Se at 2.51 Å. At a charge of −1, with two unpaired electrons and 59% of the atoms' spin on one Mn, it has 6 Se at 2.46 Å, where Mo had 6 Se at 2.51 Å. At a charge of −2, with three unpaired electrons and 73% of the atoms' spin on one Mn, it has 6 Se at 2.45 Å, where Mo had 6 Se at 2.51 Å.", "The defect's own relaxation in HSE06 gained 1.18 eV at +1, 0.08 eV at 0, 0.04 eV at −1, 0.04 eV at −2 and 0.10 eV at −3.", "At a charge of −1 the defect can capture a hole from the valence-band top, which frees 0.71 eV. The atoms then move, by 1.5 amu^½ Å in mass-weighted distance, and give 0.06 eV to phonons, so the emission peaks at 0.65 eV. They relax too little within the cell for the phonons' energy to be told from noise, but by a classical estimate the band is 0.13 eV wide at half its height at 300 K. As it came, that energy is 19 meV, for a Huang–Rhys factor of 2.9, which is only for information. The two states' parabolas cross 1.9 eV up, which is the classical barrier to capture without light. Any error in HSE06's gap passes into these energies. This isn't the light of a transition within Mn's own d or f shells, which wasn't calculated. With so little relaxation the barrier can't be told from noise either. This hybrid's light, as it's calculated here, wasn't checked against measurement.", "Each layer's mean position in its plane was held, since in a supercell one defect can make whole layers slide, as it couldn't in a large crystal. Where Mn has a partly filled d or f shell, its levels are less sure, since its starting structures and spins come from semilocal functionals, and a hybrid too can misplace such a shell."], "on DD-RSH-CAM": ["Our DFT code then relaxed the perfect cell and nine of the defect's structures in DD-RSH-CAM, on the same lattice but without dispersion forces. The perfect cell's atoms moved by up to 0.02 Å, which gained 0.14 eV, and the defect's structures were given the same moves beforehand. The valence-band top and the gap of 1.38 eV are DD-RSH-CAM's by our DFT code for the crystal's own cell, whose atoms were relaxed likewise, but on a k-mesh and with its symmetry kept. That widened the gap by 0.02 eV. DD-RSH-CAM's share of exact exchange falls from 100% at short range to 8% at long range, which is the inverse of the crystal's electronic permittivity, and is half way between at 0.4 Å. Where a band edge is made of d levels whose shell isn't full, DD-RSH-CAM's gap can be far too wide: by 1 to 3 eV in the monoxides from MnO to NiO (Liu et al., 2020, J. Phys.: Condens. Matter 32, 015502). In our tests it is 0.7 eV too wide in TiO₂, whose shell is empty, and in LiCoO₂, whose cobalt has no moment, it is 6.5 eV where HSE06 gives 4.2.", "At each structure's end our DFT code searched for a lower electronic state, with the net spin free. The atoms were held in that search, so it can miss a state that is lower only once they have moved. At a charge of +1 the state that counts is that search's, with opposed moments and no net spin, and lies 3.04 eV below the state with no net spin from which the search began, which is part of its gain on relaxing. At a charge of −1 the state that counts is that search's, with two unpaired electrons, and lies 0.34 eV below the state with two unpaired electrons from which the search began, which is part of its gain on relaxing.", "At a charge of −2 the defect was also relaxed from the structure and spin that it has in HSE06, which gave no clearly lower state that it holds tightly. At a charge of −3 the defect was also relaxed from the structure and spin that it has in HSE06, which gave no clearly lower state that it holds tightly.", "With r²SCAN+rVV10, VASP also relaxed the states that are stable or nearly so in a larger supercell, of 114 atoms whose images lie 14.4 Å apart, and corrected them likewise. That changed their energies by +0.04 eV at +1, +0.09 eV at 0, +0.04 eV at −1 and −0.02 eV at −2. In that cell they and the perfect crystal were last relaxed with four k-points in place of one, which by itself changed their energies by up to 0.02 eV. DD-RSH-CAM wasn't run in that cell, and its energies at those charges are given the same changes. Any other charge takes the change of the nearest one that was repeated.", "As the Fermi level rises through the gap, the defect's charge goes from +1 to 0, then −1, then −2. (+1/0) lies 0.36 eV above the valence-band top and 1.02 eV below the conduction-band bottom. (0/−1) lies 0.41 eV above the valence-band top and 0.98 eV below the conduction-band bottom. (−1/−2) lies 1.01 eV above the valence-band top and 0.37 eV below the conduction-band bottom.", "Counting from the valence-band top, the study from r²SCAN+rVV10's energies, in HSE06's gap of 1.4 eV, has (+1/0) at 0.19 eV; (0/−1) at 0.81 eV; (−1/−2) at 1.19 eV. That puts (+1/0) 1.20 eV, (0/−1) 0.59 eV and (−1/−2) 0.20 eV below HSE06's conduction-band bottom. Not all of that study's levels are settled.", "At a charge of +1, it has 6 Se at 2.53 Å, where Mo had 6 Se at 2.51 Å. At a charge of 0, with one unpaired electron and 52% of the atoms' spin on one Mn, it has 6 Se at 2.52 Å, where Mo had 6 Se at 2.51 Å. At a charge of −1, with two unpaired electrons and 59% of the atoms' spin on one Mn, it has 6 Se at 2.51 to 2.61 Å, where Mo had 6 Se at 2.51 Å. At a charge of −2, with three unpaired electrons and 65% of the atoms' spin on one Mn, it has 6 Se at 2.60 to 2.64 Å, where Mo had 6 Se at 2.51 Å.", "The defect's own relaxation in DD-RSH-CAM gained 3.10 eV at +1, 0.30 eV at 0, 0.59 eV at −1, 0.69 eV at −2 and 0.71 eV at −3.", "At a charge of 0 the defect can capture an electron from the conduction-band bottom, which frees 0.98 eV. The atoms then move, by 1.4 amu^½ Å in mass-weighted distance, and give 0.11 eV to phonons, so the emission peaks at 0.87 eV. By the forces that set off that motion, the phonons' mean energy is 25 meV, and so the Huang–Rhys factor is 4.3. That makes the band 0.12 eV wide at half its height in the cold, and 0.18 eV at 300 K. The two states' parabolas cross 1.7 eV up, which is the classical barrier to capture without light. Any error in DD-RSH-CAM's gap passes into these energies. Stiff modes rule the phonons' mean energy, so the Huang–Rhys factor is a lower bound. This isn't the light of a transition within Mn's own d or f shells, which wasn't calculated. This hybrid's light, as it's calculated here, wasn't checked against measurement.", "Each layer's mean position in its plane was held, since in a supercell one defect can make whole layers slide, as it couldn't in a large crystal. Where Mn has a partly filled d or f shell, its levels are less sure, since its starting structures and spins come from semilocal functionals, and a hybrid too can misplace such a shell.", "The charge 0 is stable by only 0.02 eV, which is within this method's error, so it may not be stable at all."]}, "run_times": ["HSE06 single point, with a search for lower states, in our DFT code, 2 runs (54 atoms): 895 to 1,238 s each on 8 vCPUs (Intel Xeon).", "HSE06 relaxation, with a search for lower states, in our DFT code, 10 runs (54 atoms): 310 to 8,060 s each on 8 vCPUs (AMD EPYC, Intel Xeon).", "HSE06 band edges of the host in our DFT code, 2 runs (6 atoms): 7 to 11 s each on 16 vCPUs (Intel Xeon).", "HSE06 relaxation of the host's own cell in our DFT code (6 atoms): 10 s on 8 vCPUs (AMD EPYC).", "DD-RSH-CAM single point, with a search for lower states, in our DFT code, 2 runs (54 atoms): 502 to 868 s each on 8 vCPUs (AMD EPYC).", "DD-RSH-CAM relaxation, with a search for lower states, in our DFT code, 10 runs (54 atoms): 480 to 8,550 s each on 8 vCPUs (AMD EPYC, Intel Xeon).", "DD-RSH-CAM band edges of the host in our DFT code, 2 runs (6 atoms): 12 to 14 s each on 16 vCPUs (Intel Xeon).", "DD-RSH-CAM relaxation of the host's own cell in our DFT code (6 atoms): 13 s on 8 vCPUs (AMD EPYC).", "HSE06 single point of a reference in our DFT code, 2 runs (1 to 29 atoms): 25 to 716 s each on 8 vCPUs (AMD EPYC).", "r²SCAN+rVV10 single point, with a search for lower states, in our DFT code, 5 runs (54 atoms): 113 to 323 s each on 8 vCPUs (AMD EPYC, Intel Xeon).", "r²SCAN+rVV10 single point of a reference in our DFT code, 2 runs (1 to 29 atoms): 5 to 79 s each on 8 vCPUs (AMD EPYC).", "G₀W₀ of the host in our DFT code (6 atoms): 20 s on 16 vCPUs (AMD EPYC).", "G₀W₀ of a doped supercell in our DFT code (54 atoms): 67 s on 16 vCPUs (AMD EPYC)."]}